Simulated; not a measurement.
{"formula": "YCoSi3", "space_group": "I4mm", "property": "orbital make-up of the electronic states", "method": {"name": "r²SCAN, with Löwdin's projections of the states", "program": "our DFT code", "known_error": "In our tests on 61 crystals, our DFT code and VASP agreed within 0.05 eV on a centre and 1 point on a share nine times in ten, but another choice of orbitals often changes a share by 10 to 60% of itself, and typically moves a centre by 0.1 eV, or by 0.3 for an early metal's d and 0.7 for a metal's p."}, "notes": ["Our DFT code projects the states on free atoms' orbitals, made orthogonal by Löwdin's method, and our own script averages over energy, so counts and shares are approximate.", "A shell's centre is the mean energy of the middle 80% of its filled states, over all its element's atoms, and its marks are the means around their 10% and 90% points. Its count includes its share of the bonds, so a formally empty shell has one too.", "Energies are from the Fermi level, and states are counted down to −12 eV, or −17 for Y 4d and Si 3p. A shell may have gaps between its marks, so its centre is a mean and needn't be a level. Weight in a distant band can pull a mark far out, and the centre too.", "Densities of states are of both spins, and are converged to about 5%, except beside narrow peaks and in dips. Those at the Fermi level are averaged over about 0.1 eV, so beside a steep edge they take in its tail.", "The rest of the states lies in shells that aren't named, such as most elements' outer s, or in no orbital, as between the atoms. Most metals' empty p shells aren't projected on, so their neighbours' counts and shares take in part of that weight.", "The d shell of Y is wide enough to take in part of the neighbours' states, so its weight in the filled states and at the Fermi level can be too high.", "The remaining notes are on the crystal's structure and ground state.", "r²SCAN puts the magnetic metals Cr, Fe and Co too low in energy beside many of their compounds, so one that has been made can seem unstable, most of all where that element is among its competing phases."], "structure": {"cell": {"a": 4.037, "c": 9.49}, "sites": [["Y", "2a", 0, 0, 0], ["Co", "2a", 0, 0, 0.3439], ["Si", "2a", 0, 0, 0.5754], ["Si", "4b", 0, 0.5, 0.2425]], "relaxed_in": "r²SCAN", "starting_structure": "a calculated one from the Alexandria database"}, "values": {"filled_shells": {"Y 4d": {"electrons_per_atom": 2.3, "centre_eV": -3.59, "lower_mark_eV": -8.9, "upper_mark_eV": -1.0}, "Co 3d": {"electrons_per_atom": 8.1, "centre_eV": -2.41, "lower_mark_eV": -4.3, "upper_mark_eV": -1.2}, "Si 3p": {"electrons_per_atom": 2.8, "centre_eV": -4.31, "lower_mark_eV": -9.1, "upper_mark_eV": -1.4}}, "states_at_the_fermi_level_per_eV_per_atom": 0.28, "mean_states_per_eV_per_atom_in_ranges_from_the_fermi_level": {"−1.5 to 0 eV": 0.44, "−0.3 to 0 eV": 0.27, "0 to 0.3 eV": 0.33, "0 to 1.5 eV": 0.34}, "shares_at_the_fermi_level_percent": {"Si 3p": 40, "Co 3d": 28, "Y 4d": 15, "the rest": 17}, "states_at_the_fermi_level_per_eV_per_atom_of_its_element": {"Y 4d": 0.21, "Co 3d": 0.4, "Si 3p": 0.19}}, "ground_state": {"method": "r²SCAN", "program": "our DFT code", "energy_above_hull_meV_per_atom": 7, "magnetic_order": "none"}, "notes_on_the_results": {"notes": ["Within 1.5 eV of the Fermi level the density of states, per eV and atom and averaged over about 0.1 eV, is highest (1.05) at −1.45 eV. It stays above half of that from −2.88 to −1.23 eV, which reaches beyond those 1.5 eV. Within 1.5 eV of the Fermi level it is lowest (0.26) at +0.45 eV."]}, "run_times": {"this_property": ["Our DFT code, r²SCAN single point with density of states (5 atoms, 10×10×10 k-mesh, 18×18×18 k-mesh for the density of states): 42 s on 4 vCPUs (AMD EPYC)."]}}